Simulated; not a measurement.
{"formula": "Ba3Sc2(PO4)4", "space_group": "P2_1/c", "property": "band gap", "method": {"name": "HSE06, without phonons or spin–orbit coupling, but for the values that name the coupling", "program": "dft"}, "values": {"band_gap_eV": 6.81, "gap_type": "direct", "valence_top_at": "Γ", "conduction_bottom_at": "Γ", "least_direct_gap_eV": 6.81, "band_gap_with_spin_orbit_eV": 6.81}, "structure": {"cell": {"a": 8.897, "b": 9.665, "c": 9.151, "beta": 115.1}, "sites": [["Ba", "2a", 0, 0, 0], ["Ba", "4e", 0.2701, 0.1701, 0.451], ["Sc", "4e", 0.2567, 0.6251, 0.2613], ["P", "4e", 0.0345, 0.6392, 0.8563], ["P", "4e", 0.4133, 0.5861, 0.6846], ["O", "4e", 0.0459, 0.0006, 0.7254], ["O", "4e", 0.0852, 0.7123, 0.7334], ["O", "4e", 0.0911, 0.2314, 0.6175], ["O", "4e", 0.1857, 0.6016, 0.0125], ["O", "4e", 0.3081, 0.6131, 0.5038], ["O", "4e", 0.329, 0.0275, 0.2386], ["O", "4e", 0.4074, 0.0465, 0.7835], ["O", "4e", 0.4295, 0.721, 0.7831]], "relaxed_in": "r²SCAN", "starting_structure": "a guess, made by putting other elements into another crystal's structure, and relaxing or resizing it with learned potentials"}, "ground_state": {"method": "r²SCAN", "program": "dft", "energy_above_hull_meV_per_atom": 0, "band_gap_eV": 5.46, "magnetic_order": "none"}, "notes_on_the_results": {"notes": ["Spin–orbit coupling doesn't change the gap in r²SCAN on this structure, and so is taken not to change HSE06's."], "on_the_method": {"known_error": "In our tests on 19 crystals other than halides to which it gave over 6 eV, HSE06 missed the measured gap, mostly an edge of absorption, by 0.65 eV on average, and was usually too narrow."}}, "run_times": {"this_property": ["HSE06 single point with band energies (50 atoms, 8 k-points, bands at 5 k-points): 28 s on 32 vCPUs (AMD EPYC).", "r²SCAN+SOC single point with band energies (50 atoms, 16 k-points, with a search for the band edges over many further k-points): 59 s on 16 vCPUs (AMD EPYC).", "Together these used 31 vCPU-minutes.", "Of these, the runs added for a study of the band edges with spin–orbit coupling (methods run: r²SCAN+SOC) used 16 vCPU-minutes.", "A calculation may also rest on runs that weren't added for it."]}}